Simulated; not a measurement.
{"step": "SiHOC(CH3)(CHC(CH3)(O))* → SiOC(CH3)(CHC(CH3)(O))* + H*", "face": "NiSi(111)", "about": "Part of a network of reactions for the thermal atomic layer deposition of NiSi on itself. The slab was cut from the crystal at rev-vdW-DF2's lattice (a = 5.156, b = 3.364, c = 5.600 Å), and is 8.2 Å thick, with its lowest 57% of atoms held and Ni and Si outermost. In rev-vdW-DF2 it had the lowest surface energy, by only 1 to 3%, of 39 endings of 9 low-index faces that aren't polar, each in its smallest cell, at chemical potentials midway between those of the film's equilibria with its two neighbouring solids. In rev-vdW-DF2's tests of this slab with Cl, CO and an adatom, a finer k-mesh than the energies' moved an energy of adsorption by up to 0.01 eV (0.8%), a wider cell (where the site was the same) by 0.009 eV (0.7%), and more held layers by 0.03 eV (2.3%), where the percentages are of those energies' mean size.", "method": "Plane-wave PAW DFT in our DFT code. rev-vdW-DF2 made the structures and vibrations, from starts that learned potentials proposed, and r²SCAN+rVV10, optB88-vdW and RPBE are single points on those structures. optB88-vdW is close kin to rev-vdW-DF2, so their agreement shows little, and RPBE has no dispersion, so it binds large fragments too weakly. A star marks what is adsorbed. Each fragment is alone in its cell on a clean face, where a film that grows is crowded and rough. Energies are electronic, with no zero-point energy unless they say so. The slab is Ni42Si48, with its lowest 51 atoms held, in a cell of 1.16 nm² by 25 Å, with a dipole correction. Its k-mesh is 2×2 shifted for structures and 3×3 shifted for energies, which are extrapolated from a Gaussian smearing of 0.2 eV. Each energy had a search for lower electronic states. rev-vdW-DF2's also tested for a magnet, and the other methods have spin only where it found one. Wavenumbers are with the slab held still, so by the reduced mass the stretch of a bond to one of its atoms is too low, by up to about half where that atom is much the lighter. Reactants and products are each at their lowest found, and apart, from runs that aren't among those timed here. Atoms count as bonded within 1.22 times the sum of their covalent radii plus 0.1 Å, and hollows of different stacking aren't told apart.", "search": "The learned potential PET-MAD began 18 scans and 40 guesses with the bonds half made, and refined the lowest, which it also tried at 24 other places. Another learned potential climbed from 32 copies of the lowest tops. DFT tried 2 of the lowest paths, and a lower one may exist. Moves between sites and conformers are taken to be faster than the step. One calculator jumped between all these structures, which is the likely cause of any warning on its trajectory's energy.", "known_errors": ["Against 15 barriers of small molecules on Ru, Rh, Ir and NiAl, derived from measurements (three are those of functionals that match molecular beams, one of them RPBE), the mean absolute error was 0.41 eV (46% of the mean size) in rev-vdW-DF2, 0.50 (55%) in r²SCAN+rVV10, 0.35 (39%) in optB88-vdW and 0.16 (18%) in RPBE. On average rev-vdW-DF2 put the 7 from the gas 0.56 eV (77%) too low, the 5 splittings on the surface 0.29 eV (31%) too low and the 3 recombinations 0.28 eV (22%) too high. In rev-vdW-DF2, 29 differences between them of over 0.2 eV (0.87 on average) were 58% off, and 86% had the right sign. So rev-vdW-DF2 missed our pass mark (0.2 eV and 25%, with differences under 50% off and 85% right in sign). RPBE met it. Trends between faces are barely tested. No measured case had a halogen, a precursor or a large ligand, or was on Mo or a silicide.", "A random 162 steps were searched again on PET-MAD alone, about three times as hard and from another seed. In rev-vdW-DF2 its top was over 0.1 eV lower (about 14% of a typical barrier) in 24, and that much higher in 11. Only 10 of the lower ones were converged saddles that lead to the products, and those were at most 0.5 eV lower.", "As a test of the program alone, VASP made r²SCAN+rVV10 single points on the same structures for 1099 steps of smaller fragments without spin. Its barriers differed from our DFT code's by a mean 0.004 eV (0.6% of their mean size), and by at most 0.03."], "outcome": "The top is a saddle that was converged on DFT's forces, with a negative curvature along its mode. DFT relaxations from its two sides gave the structures before and after it. Those could stop at 0.05 eV/Å, so either may be a shelf and no true minimum. The saddle's mode hardly changes the reacting Si–H distance, so it's mainly another motion, such as a turn, a slide or an approach to the slab.", "top_above_the_reactants_eV": {"rev-vdW-DF2": 0.51, "r²SCAN+rVV10": 0.4, "optB88-vdW": 0.71, "RPBE": 0.73, "range": "0.33 eV, 56% of their mean size (0.31 eV without RPBE)"}, "reaction_energy_eV": {"rev-vdW-DF2": -0.33, "r²SCAN+rVV10": -0.47, "optB88-vdW": -0.29, "RPBE": -0.61, "range": "0.32 eV, 75% of their mean size (0.18 eV without RPBE)", "signs": "agree"}, "rates": {"about": "By transition-state theory, at kT/h over the highest in free energy of the top and the two sides, with no tunnelling, diffusion or count of equivalent paths. Where two fragments meet, a constant is per site, and is to be multiplied by both coverages. The adsorbate's atoms vibrate harmonically on a rigid slab, with imaginary modes and those under 50 cm⁻¹ raised to that, which understates the entropy of what is loosely bound.", "°C": [200, 300, 400], "forward": {"rev-vdW-DF2_zero_point_change_to_the_top_eV": -0.04, "rev-vdW-DF2_prefactor_over_the_top_at_300_°C_per_s": "5.9e+11", "log10_rate_constant_per_s": {"rev-vdW-DF2": [6.8, 7.6, 8.2], "r²SCAN+rVV10": [7.9, 8.6, 9.1], "optB88-vdW": [4.6, 5.9, 6.7], "RPBE": [4.4, 5.7, 6.6], "range": [3.5, 2.9, 2.5], "range_without_RPBE": [3.3, 2.7, 2.4]}}, "backward": {"rev-vdW-DF2_zero_point_change_to_the_top_eV": -0.02, "rev-vdW-DF2_prefactor_over_the_top_at_300_°C_per_s": "3.6e+11", "log10_rate_constant_per_s": {"rev-vdW-DF2": [2.9, 4.4, 5.4], "r²SCAN+rVV10": [2.5, 4.1, 5.2], "optB88-vdW": [1.2, 3.0, 4.2], "RPBE": [-2.4, 0.0, 1.7], "range": [5.3, 4.4, 3.7], "range_without_RPBE": [1.7, 1.4, 1.2]}}}, "in_rev-vdW-DF2": {"apart": {"SiHOC(CH3)(CHC(CH3)(O))*": "O to 1 Si; C to 1 Si; Si to 2 Si", "SiOC(CH3)(CHC(CH3)(O))*": "C to 1 Si; O to 1 Si; Si to 1 Ni and 3 Si", "H*": "H to 1 Si"}, "along_the_path": {"before": {"eV_against_the_top_on_the_structures_mesh": -0.47, "parting_Si15–H16_Å": 1.5, "bonded": "C to 1 Si (×3); O to 1 Si; Si to 2 Si"}, "top": {"eV_against_the_top_on_the_structures_mesh": 0.0, "parting_Si15–H16_Å": 1.52, "bonded": "C to 1 Si (×3); O to 1 Si; Si to 2 Ni and 3 Si"}, "after": {"eV_against_the_top_on_the_structures_mesh": -0.48, "parting_Si15–H16_Å": 2.45, "bonded": "C to 1 Si (×3); O to 1 Si; Si to 2 Ni and 3 Si; H to 1 Si"}}, "at_the_top": {"bonds_to_the_slab_Å": {"C5–Si(s)": [1.98], "O6–Si(s)": [1.68], "C7–Si(s)": [1.96], "C9–Si(s)": [2.02], "Si15–Si(s)": [2.43, 2.56, 2.61], "Si15–Ni(s)": [2.54, 2.81]}, "own_bonds_Å": {"C1–C5": 1.52, "C5–O6": 1.46, "C5–C7": 1.55, "C7–C9": 1.55, "C9–C10": 1.52, "C9–O14": 1.44, "O14–Si15": 1.68, "Si15–H16": 1.52}, "bader_charge_e": -2.28, "bader_charges_e": {"C1": 0.03, "C5": -0.12, "O6": -1.29, "C7": -0.59, "C9": -0.05, "C10": 0.02, "O14": -1.29, "Si15": 1.5}, "work_function_eV": {"clean": 4.92, "with_it": 4.71}, "d_band_centre_of_the_bonded_atoms_when_clean_eV": -2.1, "largest_move_of_a_slab_atom_Å": 0.48, "wavenumbers_cm-1": "73 131 154 176 201 220 222 243 258 282 313 354 369 421 463 472 495 533 642 658 698 759 815 831 891 902 984 1008 1035 1062 1093 1101 1113 1191 1340 1352 1407 1419 1433 1444 1957 2887 2927 2940 2988 3001 3020 3060", "structure_Å": "C1 0.00 0.00 2.61; H2 0.39 -0.39 3.56; H3 0.30 1.05 2.52; H4 -1.09 -0.03 2.62; C5 0.61 -0.77 1.44; O6 2.01 -0.36 1.44; C7 0.57 -2.32 1.48; H8 1.20 -2.66 2.32; C9 -0.79 -3.08 1.59; C10 -1.84 -2.52 2.53; H11 -2.26 -1.57 2.18; H12 -2.67 -3.25 2.60; H13 -1.42 -2.39 3.54; O14 -0.48 -4.40 2.07; Si15 -0.87 -5.62 0.97; H16 -0.86 -6.82 1.90; Si(s) -0.25 -0.35 -0.31; Si(s) 2.78 -0.05 -0.02; Si(s) 1.45 -2.90 -0.18; Si(s) -1.48 -3.40 -0.27; Ni(s) 0.30 -4.53 -1.34; Si(s) -2.10 -7.45 -0.32; Ni(s) -3.14 -5.35 -0.13; Si(s) 1.27 -6.22 -0.02"}}, "doubts": ["Some of these results are doubtful; see the notes after them."], "notes_on_the_results": {"doubts": ["SiOC(CH3)(CHC(CH3)(O))* moves an atom of the slab by 0.92 Å, so it doesn't simply lie on the face as that was cut.", "On a rigid slab the saddle has no imaginary mode, so its lowest one is left out of the rates."]}, "run_times": ["a search for a fragment's poses with the learned potential PET-MAD (106 atoms): 926 s on 16 vCPUs (AMD EPYC).", "a search for a step's saddles with the learned potential PET-MAD (106 atoms): 1,167 s on 16 vCPUs (AMD EPYC).", "rev-vdW-DF2 search for a saddle and its ends in our DFT code, with the learned potential PET-MAD choosing the steps, 2 runs (106 atoms): 521 to 1,315 s each on 16 vCPUs (AMD EPYC).", "rev-vdW-DF2 relaxation of a slab in our DFT code (90 atoms): 40 s on 16 vCPUs (AMD EPYC).", "rev-vdW-DF2 single point on a slab in our DFT code, with a search for lower electronic states, 3 runs (90 to 106 atoms): 27 to 468 s each on 16 vCPUs (AMD EPYC).", "r²SCAN+rVV10 single point on a slab in our DFT code, with a search for lower electronic states, 2 runs (90 to 106 atoms): 126 to 243 s each on 16 vCPUs (AMD EPYC).", "optB88-vdW single point on a slab in our DFT code, with a search for lower electronic states, 2 runs (90 to 106 atoms): 44 to 79 s each on 16 vCPUs (AMD EPYC, Intel Xeon).", "RPBE single point on a slab in our DFT code, with a search for lower electronic states, 2 runs (90 to 106 atoms): 29 to 60 s each on 16 vCPUs (AMD EPYC).", "searches for saddles and their ends with a learned potential, and not DFT (106 atoms): 38 s on one shared H100.", "rev-vdW-DF2 force constants of an adsorbate by finite differences in our DFT code, 3 runs (106 atoms): 439 to 833 s each on 16 vCPUs (AMD EPYC)."]}